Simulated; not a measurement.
{"formula": "CsSm2Ag3Te5", "space_group": "Cmcm", "property": "lattice thermal conductivity", "of": {"temperature_K": 300}, "method": {"name": "the phonons' Boltzmann equation with three-phonon, four-phonon and isotope scattering, and wave-like tunnelling between branches, on forces from r²SCAN+rVV10", "program": "Our DFT code, phono3py 4.13 and FourPhonon 1.3, with our own scripts for the force constants", "known_error": "In our test of r²SCAN near 300 K on 7 crystals with such strongly damped phonons, it was typically a factor of 1.4 from the measured value, and mostly too low."}, "notes": ["The conductivity is a mean over directions, for the perfect lattice as it is at 0 K, whether or not that survives to this temperature.", "The force constants were fitted to the forces in 64 randomly displaced supercells, with Born charges found by perturbation theory in our DFT code with r²SCAN.", "The strongest bonds set the cubic forces' share, which says little of a loosely held atom.", "The carriers' medians are weighted by the heat that each mode carries, and that of the free path needn't be the product of the other two. These medians follow whichever modes still carry the heat, so more scattering can raise them.", "Branches are counted from the lowest at each wavevector.", "The phonons' mesh has 234 wavevectors, and a listed mode's share of the heat is that of all its equivalent wavevectors together. The modes nearest Γ also stand for the longer waves that the mesh misses, so their shares, and those of the lowest frequencies, depend on the mesh.", "Tunnelling between branches is in the conductivity, and is left out of the shares of the heat and of the medians.", "The 4f levels of Sm, which scatter phonons and hold heat in a real crystal, are left out.", "An element's sites are numbered in the order in which the structure lists them.", "Wavevectors q are in the reciprocal axes of the conventional cell.", "Our tests of these vibrations against measurement had no crystal with a partly filled 4f shell in the core.", "The values leave out spin–orbit coupling.", "The remaining notes are on the crystal's structure and ground state.", "Sm is calculated as trivalent, with its 4f electrons held in the core, so their moment and levels are left out. Its PAW file is pslibrary's, regenerated with an added f projector that was set by agreement with VASP.", "Sm's empty 4f level may really lie below the conduction band, and narrow the gap.", "r²SCAN+rVV10 puts Cu's and Ag's filled d levels too high, so such a compound's gap is typically 0.6 to 1.1 eV too narrow, and can close.", "With spin–orbit coupling a gap in r²SCAN+rVV10 is usually too narrow, so it needn't be nearer the real one than the gap without.", "The ground state's values with spin–orbit coupling are our DFT code's without it, plus the changes that VASP finds in r²SCAN, since our DFT code can't add it with our PAW files that hold 4f electrons in the core."], "caution": "Some of these results are doubtful; see the notes after them.", "structure": {"cell": {"a": 4.576, "b": 16.157, "c": 18.693}, "sites": [["Cs", "4c", 0, 0.058, 0.25], ["Ag", "4c", 0, 0.3405, 0.25], ["Ag", "8f", 0, 0.4153, 0.5295], ["Sm", "8f", 0, 0.1912, 0.5937], ["Te", "4c", 0, 0.7442, 0.25], ["Te", "8f", 0, 0.1736, 0.0727], ["Te", "8f", 0, 0.4395, 0.1204]], "relaxed_in": "r²SCAN+rVV10", "starting_structure": "a measured one from the Crystallography Open Database"}, "values": {"conductivity_W_per_m_K": 0.76, "conductivity_by_axis_W_per_m_K": {"a": 0.98, "b": 0.58, "c": 0.71}, "isotopically_pure_conductivity_W_per_m_K": 0.76, "conductivity_in_100_nm_grains_W_per_m_K": 0.59, "conductivity_by_axis_within_one_100_nm_grain_W_per_m_K": {"a": 0.77, "b": 0.43, "c": 0.57}, "frequency_below_which_heat_is_carried_in_100_nm_grains_cm-1": {"50%": 25, "90%": 62}, "percent_of_heat_by_the_lowest_three_branches_in_100_nm_grains": 55, "lattice_thermal_diffusivity_mm2_per_s": 0.58, "isochoric_heat_capacity_MJ_per_m3_K": 1.3, "heat_carriers": {"median_free_path_nm": 32, "median_speed_km_per_s": 1.4, "median_lifetime_ps": 16, "percent_of_heat_capacity_that_carries_half_the_heat": 0.45}, "frequency_below_which_heat_is_carried_cm-1": {"50%": 21, "90%": 56}, "percent_of_heat_by_frequency_cm-1": {"0 to 10": 8, "10 to 20": 37, "20 to 30": 29, "30 to 40": 9, "40 to 50": 4, "50 to 60": 4, "60 to 70": 3, "over 70": 5}, "percent_of_heat_by_branch": {"1": 26, "2": 20, "3": 17, "4": 6, "5": 11, "6": 1, "7 to 66": 19}, "modes_that_carry_the_most_heat": [{"branch": 3, "at": "q = (1/13, 0, 0)", "equivalent_wavevectors": 2, "frequency_cm-1": 18, "speed_km_per_s": 3.1, "lifetime_ps": 38, "percent_of_heat": 5.3}, {"branch": 1, "at": "q = (1/13, 1/3, 0)", "equivalent_wavevectors": 4, "frequency_cm-1": 12, "speed_km_per_s": 1.4, "lifetime_ps": 86, "percent_of_heat": 4.5}, {"branch": 5, "at": "q = (1/13, 0, 1/3)", "equivalent_wavevectors": 4, "frequency_cm-1": 24, "speed_km_per_s": 2.7, "lifetime_ps": 19, "percent_of_heat": 3.8}, {"branch": 3, "at": "q = (0, 1/3, 0)", "equivalent_wavevectors": 2, "frequency_cm-1": 19, "speed_km_per_s": 2.6, "lifetime_ps": 28, "percent_of_heat": 3.7}, {"branch": 2, "at": "q = (1/13, 0, 0)", "equivalent_wavevectors": 2, "frequency_cm-1": 9, "speed_km_per_s": 1.6, "lifetime_ps": 91, "percent_of_heat": 3.4}, {"branch": 1, "at": "q = (1/13, 1/3, 1/3)", "equivalent_wavevectors": 8, "frequency_cm-1": 15, "speed_km_per_s": 1.3, "lifetime_ps": 35, "percent_of_heat": 3.2}, {"branch": 1, "at": "q = (0, 0, 1/3)", "equivalent_wavevectors": 2, "frequency_cm-1": 9, "speed_km_per_s": 1.6, "lifetime_ps": 76, "percent_of_heat": 3.1}, {"branch": 3, "at": "q = (1/13, 1/3, 0)", "equivalent_wavevectors": 4, "frequency_cm-1": 26, "speed_km_per_s": 2.5, "lifetime_ps": 15, "percent_of_heat": 2.7}], "heat_capacity_weighted_anharmonic_linewidth_percent_of_frequency": 5.4, "cubic_forces_at_classical_thermal_displacements_percent_of_harmonic": 24, "four_phonon_percent_of_heat_carrying_phonons_scattering": 12, "tunnelling_percent_of_conductivity": 23}, "ground_state": {"method": "r²SCAN+rVV10", "program": "our DFT code", "energy_above_hull_meV_per_atom": 0, "magnetic_order_without_4f_moments": "none"}, "notes_on_the_results": {"notes": ["The conductivity would be 11% higher without four-phonon scattering, and 1% lower in the relaxation-time approximation.", "Our own correction for the longest sound waves, which phono3py's mesh samples poorly, gives 15% of the conductivity.", "The grains' walls are taken to scatter every phonon. The conductivity in grains includes 0.17 W/(m K) of tunnelling, which was calculated again with the walls' scattering added to the modes' widths. The values by axis within one grain include tunnelling.", "Tunnelling isn't calculated again for the mean values without four-phonon scattering and with one isotope of each element, but is held at 0.17 W/(m K).", "By the fitted force constants, the lowest optical mode at Γ is 24 cm⁻¹, moving the atoms mostly along a, with 46% of its kinetic energy on Te (25% on Te2 and 21% on Te3), 30% on Sm and 25% on Ag (25% on Ag2); and the lowest mode of the waves that double the cell, at q = (0, 0, 1/2), is 14 cm⁻¹, moving the atoms mostly along a, with 45% of its kinetic energy on Te (19% on Te2 and 19% on Te3), 24% on Ag (17% on Ag2) and 23% on Sm. Under 40 cm⁻¹ the fit can be off by tens of cm⁻¹, and can hide a weak instability. A mode can be low because its atoms are heavy, so these shares needn't show which atom is held most loosely.", "At 300 K its phonons are strongly damped. Heat then also shifts their frequencies, which is left out, and can change the value by a third or more.", "A separate calculation of its harmonic spectrum, by frozen waves, found no imaginary mode at its own wavevectors.", "The remaining notes are on the crystal's structure and ground state.", "The ground state's band edges weren't searched for again with spin–orbit coupling, so its gap with that may be too wide."]}, "run_times": {"this_property": ["Drawing of randomly displaced supercells: 2 s on 4 vCPUs (AMD EPYC).", "Our DFT code, r²SCAN+rVV10 single point, 68 runs: from 14 s (88 atoms, 2 k-points) to 3.5 min (110 atoms, 12 k-points) on 16 vCPUs, summing to 54 min.", "Our DFT code, r²SCAN DFPT permittivity and Born charges with their ground state (22 atoms, 40 k-points, 144-point k-mesh for the field's response in a reduced basis): 25 min on 16 vCPUs (Intel Xeon).", "phono3py and FourPhonon, phonon Boltzmann transport with three-phonon scattering and randomly sampled four-phonon processes, after a fit of force constants to given forces (22 atoms, 234 three-phonon q-points): 3.6 min on 16 vCPUs (Intel Xeon).", "Together these used 22 vCPU-hours."]}}